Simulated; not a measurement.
{"formula": "BaLaSn", "space_group": "I4/mmm", "property": "Bader charges", "method": {"name": "r²SCAN, with Bader's analysis of the density", "program": "our DFT code", "known_error": "In our tests on over 100 crystals, our DFT code's and VASP's mean charges of an element differed by 0.01 e in the median, and by about 0.3 e at most, in perchlorates, where our DFT code's match a calculation with all the electrons."}, "notes": ["A Bader charge is not an oxidation state: in a salt it's usually smaller, and in an alloy it also counts how the atoms share the space.", "Our own script averages the atoms' charges, and gives any maximum of the density on a bond between two like atoms of a non-metal or metalloid to those atoms.", "Electrons between the atoms, as in an electride, count as an atom's unless the density has a maximum there.", "The values leave out spin–orbit coupling."], "values": {"mean_charges_e": {"Ba": 1.18, "La": 0.82, "Sn": -2.0}, "mean_basin_volumes_Å3": {"Ba": 34.3, "La": 32.2, "Sn": 54.8}}, "structure": {"cell": {"a": 5.097, "c": 18.667}, "sites": [["Ba", "4e", 0, 0, 0.1799], ["La", "4c", 0, 0.5, 0], ["Sn", "4e", 0, 0, 0.3781]], "relaxed_in": "r²SCAN", "starting_structure": "a calculated one from the Alexandria database"}, "ground_state": {"method": "r²SCAN", "program": "our DFT code", "energy_above_hull_meV_per_atom": 30, "magnetic_order": "none"}, "run_times": {"this_property": ["Our DFT code, r²SCAN single point with Bader charges (6 atoms, 392 k-points): 18 s on 4 vCPUs (AMD EPYC)."]}}